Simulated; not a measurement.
{"stack": "monoclinic HfO₂(010) between TiN(001) electrodes with 3.7 more O per nm²", "model": "The clean cell has 296 atoms and an area of 107 Å², with sides of 10.6 and 10.7 Å. It repeats the electrode and the oxide with no vacuum, so it's a shorted capacitor with two interfaces, whose outer planes of metal are 21.8 Å apart. The electrode is 5 atomic planes of rock-salt TiN(001). It's strained by +2.5% and −3.0% in the plane, to fit the oxide, which has r²SCAN's lattice. The oxide has 4 O atoms beyond its formula for each interface. From interface 1 to 2, its planes of 8 cations have 12, 16, 16, 16, 16, 16, 16 and 12 O atoms before, between and after them. The learned potential PET-MAD annealed its faces from 2200 K, with springs that kept the electrode whole and the layers from mixing. r²SCAN took the lowest of 3 such stacks, tried 14 local disturbances on it (none of the last round lowered it by over 0.06 eV), and relaxed its atoms and period. It is one model, and a real interface has many structures. ", "method": "Plane-wave PAW DFT, with waves that fade out about a cutoff of 510 eV and end at 561, a shifted 2×2×1 k-mesh and 0.2 eV of Gaussian smearing, extrapolated to none. The meta-GGA r²SCAN relaxed all the atoms. The screened hybrid HSE06, the meta-GGA LAK and the GGA PBEsol are single points on its structures. Each functional's last run had a search for lower electronic states, and a free spin unless a note says otherwise. A hybrid gives the oxide the widest gap of these, and is the least suited to the metal. The edges of monoclinic HfO₂ are its own crystal's, unstrained, over the whole zone and with r²SCAN's shift from spin–orbit coupling. The edges are lined up by the potential at the oxide's inner atoms, and followed along its slope to 2 Å from the metal's outer plane.", "known_errors": "Against 10 measured barriers for electrons, in stacks with stoichiometric interfaces, HSE06 was 1.34 eV off on average (42% of their size), mostly too low. That failed our check, as it did no better between like cases than predicting no change. Against 8 measured barriers for electrons, in stacks with oxidised interfaces, HSE06 was 0.80 eV off on average (25% of their size), mostly too low. That failed our check, as it did no better between like cases than predicting no change. A defect's shift of the barrier had the measured sign in 9 of 9 cases in HSE06, as a median over sites, though 7 of those medians were under 0.1 eV. No formation energy or size of a shift was checked.", "barriers_from_the_fermi_level_eV": {"interface 1": {"electrons": {"HSE06": 1.96, "LAK": 1.81, "r²SCAN": 1.71, "PBEsol": 1.47}, "holes": {"HSE06": 3.72, "LAK": 2.99, "r²SCAN": 2.87, "PBEsol": 2.5}}, "interface 2": {"electrons": {"HSE06": 1.96, "LAK": 1.81, "r²SCAN": 1.71, "PBEsol": 1.47}, "holes": {"HSE06": 3.72, "LAK": 2.99, "r²SCAN": 2.87, "PBEsol": 2.5}}}, "rise_of_an_electron's_energy_towards_interface_2_eV_per_nm": {"HSE06": {"monoclinic HfO₂(010)": 0.0}, "LAK": {"monoclinic HfO₂(010)": 0.0}, "r²SCAN": {"monoclinic HfO₂(010)": 0.0}, "PBEsol": {"monoclinic HfO₂(010)": 0.0}}, "bader_electrons_gained_by_the_electrode_per_nm2_of_interface": {"HSE06": -4.5, "LAK": -4.47, "r²SCAN": -4.36, "PBEsol": -4.13}, "states_at_the_fermi_level_per_eV_and_oxide_atom_by_distance_from_interface_1": {"HSE06": {"3 Å": 0.017, "6 Å": 0.0, "8 Å": 0.0, "11 Å": 0.0, "14 Å": 0.0, "16 Å": 0.0, "19 Å": 0.018}, "LAK": {"3 Å": 0.022, "6 Å": 0.0, "8 Å": 0.0, "11 Å": 0.0, "14 Å": 0.0, "16 Å": 0.0, "19 Å": 0.023}, "r²SCAN": {"3 Å": 0.024, "6 Å": 0.0, "8 Å": 0.0, "11 Å": 0.0, "14 Å": 0.0, "16 Å": 0.0, "19 Å": 0.025}, "PBEsol": {"3 Å": 0.028, "6 Å": 0.0, "8 Å": 0.0, "11 Å": 0.0, "14 Å": 0.0, "16 Å": 0.0, "19 Å": 0.029}}, "bonds_from_the_electrode_to_the_oxide_in_r²SCAN": {"interface 1": {"Ti–O": {"per_nm2": 11.2, "mean_angstrom": 1.94}}, "interface 2": {"Ti–O": {"per_nm2": 11.2, "mean_angstrom": 1.94}}}, "structure_in_r²SCAN": {"lattice_angstrom": [[10.59, 0.0, 0.0], [3.613, 10.088, 0.0], [-0.6, 1.09, 30.285]], "atoms_angstrom": ["N 5.90 9.67 0.09", "N 3.52 7.98 0.07", "N 10.01 8.76 0.14", "N 7.65 7.10 0.09", "N 5.30 5.44 0.16", "N 2.93 3.76 0.06", "Ti 8.07 9.19 -0.10", "Ti 5.63 7.62 -0.03", "Ti 3.29 5.91 -0.03", "N 11.79 6.22 0.08", "N 9.39 4.55 0.12", "N 7.02 2.90 0.10", "N 4.67 1.22 0.10", "Ti 12.01 8.29 -0.04", "Ti 9.67 6.58 -0.02", "Ti 7.23 5.02 -0.10", "Ti 4.95 3.27 -0.01", "Ti 2.57 1.59 -0.03", "Ti 0.14 -0.05 -0.13", "N 11.13 2.07 0.10", "N 8.75 0.36 0.04", "Ti 11.55 4.18 -0.17", "Ti 9.10 2.55 -0.03", "Ti 6.74 0.84 -0.01", "N 7.96 9.20 2.14", "N 5.59 7.54 2.11", "N 3.23 5.85 2.12", "Ti 5.90 9.64 2.17", "Ti 3.53 7.97 2.18", "N 12.06 8.35 2.11", "N 9.71 6.66 2.12", "N 7.34 5.00 2.15", "N 4.97 3.32 2.12", "N 2.60 1.65 2.11", "N 0.23 -0.04 2.11", "Ti 10.01 8.77 2.19", "Ti 7.65 7.10 2.19", "Ti 5.29 5.44 2.20", "Ti 2.91 3.75 2.17", "N 11.45 4.16 2.12", "N 9.08 2.47 2.12", "N 6.72 0.80 2.12", "Ti 11.77 6.24 2.18", "Ti 9.39 4.56 2.18", "Ti 7.02 2.91 2.19", "Ti 4.66 1.20 2.18", "Ti 11.13 2.06 2.16", "Ti 8.77 0.36 2.16", "N 5.90 9.63 4.26", "N 3.54 7.95 4.27", "N 10.02 8.78 4.28", "N 7.65 7.10 4.27", "N 5.28 5.42 4.27", "N 2.91 3.75 4.26", "Ti 7.96 9.21 4.29", "Ti 5.59 7.54 4.24", "Ti 3.23 5.85 4.28", "N 11.76 6.26 4.27", "N 9.39 4.57 4.27", "N 7.03 2.89 4.28", "N 4.66 1.22 4.27", "Ti 12.07 8.37 4.25", "Ti 9.70 6.67 4.26", "Ti 7.34 4.99 4.30", "Ti 4.97 3.32 4.25", "Ti 2.60 1.64 4.26", "Ti 0.23 -0.03 4.29", "N 11.14 2.06 4.27", "N 8.77 0.38 4.27", "Ti 11.45 4.15 4.29", "Ti 9.09 2.47 4.25", "Ti 6.72 0.79 4.28", "N 7.96 9.21 6.42", "N 5.59 7.53 6.39", "N 3.22 5.86 6.42", "Ti 5.91 9.61 6.35", "Ti 3.54 7.96 6.36", "N 12.07 8.37 6.42", "N 9.70 6.67 6.42", "N 7.34 4.98 6.43", "N 4.97 3.32 6.40", "N 2.60 1.64 6.42", "N 0.24 -0.04 6.42", "Ti 10.02 8.77 6.37", "Ti 7.64 7.09 6.34", "Ti 5.28 5.42 6.35", "Ti 2.92 3.76 6.35", "N 11.46 4.17 6.43", "N 9.09 2.47 6.43", "N 6.72 0.79 6.43", "Ti 11.75 6.28 6.36", "Ti 9.40 4.56 6.36", "Ti 7.03 2.88 6.37", "Ti 4.65 1.24 6.36", "Ti 11.14 2.07 6.38", "Ti 8.77 0.37 6.38", "N 5.92 9.63 8.44", "N 3.54 7.98 8.42", "N 10.00 8.76 8.48", "N 7.63 7.08 8.38", "N 5.28 5.43 8.45", "N 2.92 3.76 8.40", "Ti 7.98 9.25 8.55", "Ti 5.70 7.50 8.64", "Ti 3.26 5.94 8.56", "N 11.73 6.30 8.46", "N 9.41 4.55 8.47", "N 7.03 2.86 8.45", "N 4.65 1.22 8.44", "Ti 11.97 8.35 8.71", "Ti 9.64 6.62 8.57", "Ti 7.30 4.90 8.57", "Ti 4.86 3.33 8.64", "Ti 2.57 1.60 8.55", "Ti 0.21 -0.11 8.57", "N 11.16 2.08 8.50", "N 8.77 0.37 8.44", "Ti 11.51 4.24 8.58", "Ti 9.18 2.49 8.68", "Ti 6.75 0.85 8.57", "O 16.40 7.59 10.45", "O 11.73 8.56 10.61", "O 11.83 4.26 10.53", "O 7.30 4.51 10.49", "O 18.77 9.33 10.52", "O 14.21 9.86 10.56", "O 13.80 6.37 10.46", "O 9.26 6.65 10.46", "Hf 20.60 12.82 11.43", "Hf 14.96 12.57 11.42", "Hf 14.79 8.03 11.46", "Hf 9.79 8.36 11.44", "Hf 17.70 10.48 11.88", "Hf 12.42 10.47 11.63", "Hf 13.14 5.25 12.00", "Hf 8.07 5.63 11.97", "O 19.27 11.59 12.54", "O 13.88 11.52 12.79", "O 14.71 6.53 12.80", "O 9.55 6.82 12.84", "O 15.33 14.01 12.99", "O 10.13 14.19 12.97", "O 16.23 9.16 12.78", "O 10.98 9.27 12.93", "O 17.95 14.17 13.10", "O 12.70 14.38 13.03", "O 13.56 9.04 12.96", "O 8.33 9.15 13.05", "O 16.51 11.67 13.14", "O 11.28 11.80 13.00", "O 17.44 6.60 13.19", "O 12.15 6.51 13.19", "Hf 14.99 10.41 14.03", "Hf 9.72 10.52 14.02", "Hf 15.82 5.39 14.01", "Hf 10.55 5.44 14.02", "Hf 16.76 13.23 14.51", "Hf 11.52 13.31 14.45", "Hf 17.64 8.19 14.46", "Hf 12.32 8.21 14.45", "O 15.12 12.10 15.24", "O 9.83 12.21 15.15", "O 15.97 7.11 15.19", "O 10.70 7.12 15.23", "O 13.76 9.55 15.50", "O 8.50 9.60 15.53", "O 14.63 4.53 15.57", "O 9.33 4.54 15.54", "O 16.44 9.58 15.52", "O 11.13 9.61 15.54", "O 11.96 4.54 15.56", "O 6.69 4.56 15.57", "O 17.79 12.13 15.86", "O 12.45 12.15 15.85", "O 13.30 7.10 15.86", "O 8.02 7.12 15.87", "Hf 19.46 13.24 16.61", "Hf 14.15 13.22 16.61", "Hf 14.99 8.17 16.60", "Hf 9.70 8.21 16.61", "Hf 17.70 10.45 17.04", "Hf 12.39 10.47 17.04", "Hf 13.23 5.42 17.05", "Hf 7.95 5.42 17.06", "O 19.40 11.53 17.74", "O 14.08 11.53 17.76", "O 14.93 6.48 17.75", "O 9.64 6.49 17.76", "O 15.41 14.12 18.09", "O 10.12 14.12 18.10", "O 16.26 9.07 18.06", "O 10.96 9.08 18.08", "O 18.06 14.11 18.16", "O 12.76 14.12 18.16", "O 13.60 9.07 18.15", "O 8.31 9.07 18.15", "O 16.75 11.53 18.49", "O 11.45 11.54 18.49", "O 17.58 6.49 18.50", "O 12.29 6.48 18.50", "Hf 15.04 10.45 19.19", "Hf 9.74 10.47 19.20", "Hf 15.88 5.41 19.20", "Hf 10.58 5.42 19.20", "Hf 16.79 13.24 19.63", "Hf 11.50 13.25 19.64", "Hf 17.63 8.20 19.63", "Hf 12.34 8.20 19.63", "O 15.08 12.16 20.33", "O 9.78 12.18 20.34", "O 15.93 7.13 20.33", "O 10.63 7.13 20.33", "O 13.77 9.58 20.66", "O 8.47 9.59 20.67", "O 14.61 4.54 20.67", "O 9.31 4.55 20.68", "O 16.41 9.58 20.73", "O 11.12 9.59 20.74", "O 11.95 4.53 20.75", "O 6.66 4.54 20.76", "O 17.73 12.18 21.08", "O 12.46 12.18 21.07", "O 13.28 7.12 21.07", "O 7.99 7.13 21.07", "Hf 19.42 13.25 21.79", "Hf 14.14 13.24 21.78", "Hf 14.97 8.19 21.77", "Hf 9.68 8.20 21.78", "Hf 17.66 10.46 22.21", "Hf 12.38 10.48 22.22", "Hf 13.21 5.41 22.22", "Hf 7.93 5.44 22.23", "O 19.34 11.57 22.97", "O 14.08 11.55 22.97", "O 14.90 6.49 22.96", "O 9.62 6.51 22.97", "O 15.41 14.09 23.29", "O 10.10 14.13 23.31", "O 16.23 9.05 23.25", "O 10.96 9.07 23.26", "O 18.04 14.10 23.30", "O 12.77 14.15 23.32", "O 13.59 9.08 23.29", "O 8.29 9.08 23.26", "O 16.70 11.49 23.68", "O 11.41 11.60 23.59", "O 17.54 6.50 23.64", "O 12.22 6.49 23.59", "Hf 15.01 10.39 24.38", "Hf 9.77 10.47 24.32", "Hf 15.87 5.42 24.37", "Hf 10.60 5.40 24.38", "Hf 16.82 13.18 24.81", "Hf 11.54 13.29 24.80", "Hf 17.69 8.23 24.82", "Hf 12.37 8.17 24.80", "O 15.25 11.90 25.83", "O 10.02 12.04 25.68", "O 16.07 7.01 25.64", "O 10.77 7.11 25.64", "O 13.84 9.32 25.80", "O 8.58 9.53 25.73", "O 14.59 4.46 25.77", "O 9.36 4.57 25.86", "O 16.40 9.52 25.86", "O 11.20 9.69 25.84", "O 11.94 4.34 25.89", "O 6.69 4.45 26.05", "O 17.86 12.11 26.29", "O 12.65 12.18 26.04", "O 13.37 6.80 25.99", "O 8.21 7.08 26.03", "Hf 19.43 13.23 26.94", "Hf 14.12 13.24 27.20", "Hf 14.85 7.98 26.86", "Hf 9.78 8.36 26.83", "Hf 16.52 10.88 27.40", "Hf 11.57 11.13 27.41", "Hf 13.13 5.25 27.39", "Hf 8.13 5.58 27.36", "O 20.54 12.10 28.28", "O 13.51 11.35 28.24", "O 15.62 9.10 28.33", "O 9.12 7.24 28.36", "O 14.80 15.14 28.22", "O 10.14 16.11 28.37", "O 18.12 10.34 28.38", "O 11.09 9.35 28.30", "O 2.38 1.51 10.55", "O 6.99 0.92 10.57", "O 4.80 3.27 10.45", "O 9.41 2.26 10.59", "O 4.15 4.28 28.31", "O 8.71 3.76 28.27", "O 1.72 2.61 28.26", "O 3.07 6.97 28.37"]}, "run_times": ["relaxation with r²SCAN (296 atoms): 136 s on 16 vCPUs (AMD EPYC).", "single point with r²SCAN (296 atoms): 672 s on 32 vCPUs (AMD EPYC).", "single point with HSE06 (296 atoms): 221 s on one H100.", "single point with LAK (296 atoms): 731 s on 32 vCPUs (AMD EPYC).", "single point with PBEsol (296 atoms): 474 s on 32 vCPUs (AMD EPYC)."]}